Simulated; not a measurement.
{"formula": "Sn2S3", "space_group": "Pnma", "property": "surface energy and band edges", "of": {"face": "(1 0 1)", "termination": "Sn, with half a plane of S at 1.14 Å and 2 S at 2.35 Å beneath it as cut"}, "method": {"name": "r²SCAN+rVV10 on a slab, with HSE06 for the band edges that are marked so", "program": "dft", "known_error": "In our tests on ten faces, ionisation energies were on average 0.4 eV off in HSE06 and 0.8 in r²SCAN, and up to 1.1 and 1.7 too low (MgO), and seven faces' affinities 0.3 and 0.4 eV off on average, and up to 0.9 and 1.2; the surface energy is untested."}, "notes": ["The band edges are the crystal's own, and leave out the face's states in the gap.", "Layers, chains or molecules can stay where the learned potential left them, with forces under the limit, so the outer atoms' moves are unsure.", "The cut isn't flat, but goes round some atoms.", "The cut breaks only long contacts, 3.2 Sn–S (3.17 Å) per nm², for the two new faces together.", "The slab is bare and stoichiometric. A learned potential (PET-OMat) chose its cut and starting positions, from which r²SCAN+rVV10 relaxed it, with its middle held. A reconstruction may have been missed.", "The values leave out spin–orbit coupling."], "caution": "The crystal's structure or ground state is in some doubt; see the notes after the results.", "values": {"surface_energy_J_per_m2": 0.29, "ionisation_energy_eV": 4.87, "electron_affinity_eV": 4.05, "ionisation_energy_hse06_eV": 5.04, "electron_affinity_hse06_eV": 3.8, "gap_at_face_eV": 0.7, "empty_surface_states_below_conduction_bottom_eV": 0.11, "tensile_surface_stress_averaged_over_directions_N_per_m": 0.3, "outer_atoms_move_out_from_slab_middle_A": {"Sn": -0.14}}, "measured": ["The measured ionisation energy is 4.66 eV, by x-ray photoemission, on a single crystal (Whittles et al., Chemistry of Materials, 2016).", "A measured value depends on the face, and on how clean and flat the surface was.", "Measured on Sn2S3 (Pnma): electron affinity 3.56 eV (single crystal, 300 K, XPS and IPES).", "Measured on Sn2S3 (Pnma): ionisation energy 4.66 eV (single crystal, 300 K, XPS)."], "structure": {"cell": {"a": 8.974, "b": 3.758, "c": 14.083}, "sites": [["Sn", "4c", 0.0213, 0.25, 0.1683], ["Sn", "4c", 0.163, 0.25, 0.5517], ["S", "4c", 0.0199, 0.25, 0.3935], ["S", "4c", 0.1633, 0.25, 0.996], ["S", "4c", 0.2844, 0.25, 0.7122]], "relaxed_in": "r²SCAN+rVV10", "starting_structure": "a measured one from the Crystallography Open Database", "slab": {"atoms": 60, "thickness_A": 22.7, "surface_cell": {"a": 3.76, "b": 16.7, "gamma": 90.0}}}, "ground_state": {"method": "r²SCAN+rVV10", "program": "dft", "energy_above_hull_meV_per_atom": 0, "magnetic_order": "none"}, "notes_on_the_results": {"notes": ["The remaining notes are on the crystal's structure and ground state.", "At its size, the gap in r²SCAN+rVV10 is typically 20 to 40% too narrow, by our tests, and can be under half the real one."]}, "run_times": {"this_property": ["The learned potential PET-OMat, first guess at the structure, which DFT may not use (20 atoms): 15 s on 4 vCPUs (AMD EPYC).", "The learned potential PET-OMat, screening and relaxations of candidate slabs, 3 runs (at most 128 atoms): from 56 s (1 face) to 7.1 min (13 faces) on 16 vCPUs (AMD EPYC), summing to 9.4 min.", "r²SCAN+rVV10 relaxation in a fixed cell, 6 runs (cell with vacuum): from 51 s (20 atoms, 18 k-points, 3 steps) to 10 min (60 atoms, 12 k-points, 3 steps) on 16 vCPUs (AMD EPYC), summing to 25 min.", "r²SCAN+rVV10 single point, 11 runs: from 8 s (20 atoms, 96 k-points) to 5.4 min (60 atoms, 16 k-points, cell with vacuum) on 16 vCPUs, summing to 17 min.", "r²SCAN+rVV10 single point (20 atoms, 10 k-points, cell with vacuum): 35 s on 4 vCPUs (AMD EPYC).", "r²SCAN+rVV10 single point with band energies, 3 runs (cell with vacuum): from 3.4 min (40 atoms, 32 k-points, bands at 26 k-points) to 7.4 min (60 atoms, 16 k-points, bands at 21 k-points) on 16 vCPUs, summing to 15 min.", "r²SCAN+rVV10 single point with band energies, 2 runs (20 atoms, bands at 1 k-point): 20 s (32 k-points) and 56 s (42 k-points) on 4 vCPUs (AMD EPYC).", "HSE06 single point with band energies (20 atoms, 32 k-points, bands at 4 k-points): 2.8 min on 32 vCPUs (AMD EPYC).", "HSE06 single point, 3 runs (cell with vacuum): from 4.5 min (20 atoms, 10 k-points) to 17 min (40 atoms, 10 k-points) on 16 vCPUs (AMD EPYC), summing to 30 min.", "Together these used 27 vCPU-hours.", "These runs were for 3 cuts of its faces together."]}}